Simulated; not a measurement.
{"formula": "Li5VO4F", "space_group": "Cc", "property": "electric field gradients and quadrupole couplings", "method": {"name": "r²SCAN+U (U = 1 eV on V)", "program": "dft", "known_error": "In our tests on 74 crystals, none a known magnet or with a U, 83 quadrupole couplings lay typically 10% from the measured ones, but small ones can be far off, and in four salts with nearly degenerate d orbitals Fe's Mössbauer splittings were mostly 1.6 to 3 times too large."}, "notes": ["The gradients are for atoms at rest. Vzz is the tensor's principal value of largest size. A coupling is the size of eQVzz/h, for the isotope's tabulated quadrupole moment Q (Stone, IAEA, INDC(NDS)-0833, 2021). A site's number counts its element's sites in the structure's order.", "The gradients are those of the magnetic state, whose order, uneven filling of the orbitals or slight distortion can give a site a gradient or an asymmetry that the structure's symmetry forbids. Where it makes a site's atoms differ, the largest is given. An NQR line leaves out the hyperfine field of that order, which would split it.", "The remaining notes are on the crystal's structure and ground state.", "r²SCAN+U can choose the wrong magnetic order, or give one to a crystal that really has none.", "A U can give moments to a compound with one d electron that really has none, as it does the metal SrVO₃, and VO₂, whose ions really pair."], "caution": "Some of these results are doubtful; see the notes after them.", "values": {"sites": {"Li1": {"Vzz_1e21_V_per_m2": 0.094, "asymmetry": 0.85, "isotope": "7Li", "quadrupole_coupling_size_MHz": 0.091, "highest_NQR_line_MHz": 0.051}, "Li2": {"Vzz_1e21_V_per_m2": -0.23, "asymmetry": 0.54, "isotope": "7Li", "quadrupole_coupling_size_MHz": 0.222, "highest_NQR_line_MHz": 0.116}, "Li3": {"Vzz_1e21_V_per_m2": 0.096, "asymmetry": 0.81, "isotope": "7Li", "quadrupole_coupling_size_MHz": 0.093, "highest_NQR_line_MHz": 0.051}, "Li4": {"Vzz_1e21_V_per_m2": -0.124, "asymmetry": 0.7, "isotope": "7Li", "quadrupole_coupling_size_MHz": 0.12, "highest_NQR_line_MHz": 0.065}, "Li5": {"Vzz_1e21_V_per_m2": -0.174, "asymmetry": 0.16, "isotope": "7Li", "quadrupole_coupling_size_MHz": 0.168, "highest_NQR_line_MHz": 0.084}, "V": {"Vzz_1e21_V_per_m2": 4.15, "asymmetry": 0.37, "Vzz_axis": "at 89° to its shortest bond (to O)", "isotope": "51V", "quadrupole_coupling_size_MHz": 5.21, "highest_NQR_line_MHz": 1.1}, "O1": {"Vzz_1e21_V_per_m2": -1.51, "asymmetry": 0.89, "isotope": "17O", "quadrupole_coupling_size_MHz": 0.932, "highest_NQR_line_MHz": 0.251}, "O2": {"Vzz_1e21_V_per_m2": -2.98, "asymmetry": 0.62, "isotope": "17O", "quadrupole_coupling_size_MHz": 1.84, "highest_NQR_line_MHz": 0.519}, "O3": {"Vzz_1e21_V_per_m2": -1.75, "asymmetry": 0.93, "isotope": "17O", "quadrupole_coupling_size_MHz": 1.08, "highest_NQR_line_MHz": 0.29}, "O4": {"Vzz_1e21_V_per_m2": 3.27, "asymmetry": 0.68, "isotope": "17O", "quadrupole_coupling_size_MHz": 2.02, "highest_NQR_line_MHz": 0.564}, "F": {"Vzz_1e21_V_per_m2": -0.68, "asymmetry": 0.59}}}, "structure": {"cell": {"a": 5.672, "b": 8.826, "c": 8.794, "beta": 102.08}, "sites": [["Li", "4a", 0, 0.1188, 0], ["Li", "4a", 0.048, 0.3445, 0.4897], ["Li", "4a", 0.1611, 0.1685, 0.2995], ["Li", "4a", 0.3002, 0.3366, 0.1172], ["Li", "4a", 0.3493, 0.1187, 0.6095], ["V", "4a", 0.1307, 0.409, 0.7855], ["O", "4a", 0.0278, 0.3404, 0.9487], ["O", "4a", 0.183, 0.3887, 0.3083], ["O", "4a", 0.3239, 0.3387, 0.6665], ["O", "4a", 0.3461, 0.1095, 0.1391], ["F", "4a", 0.0194, 0.1171, 0.4824]], "relaxed_in": "r²SCAN+U (U = 1 eV on V)", "starting_structure": "a calculated one from the Materials Project"}, "ground_state": {"method": "r²SCAN+U", "program": "dft", "energy_above_hull_meV_per_atom": 57, "magnetic_order": "ferromagnetic", "kind_of_order_is_decided_in_this_method": false}, "notes_on_the_results": {"notes": ["By Löwdin's projections, V's d orbitals hold 3.32 electrons, and dxy + dx²−y² − (dxz + dyz)/2 − dz² is −0.02, with z along the axis of Vzz. These counts move charge from anions to cations, so they compare only between sites with like neighbours, and to about 0.03 electron. A positive imbalance makes Vzz more positive, but uneven p orbitals, which aren't counted, often outweigh it.", "Where the asymmetry is near 1, Vzz's sign and axis say little.", "The remaining notes are on the crystal's structure and ground state.", "The magnetic order is undecided, since the lowest states are too close to rank with confidence.", "The gap depends on the order: in r²SCAN+U and on the same k-points, another state, with opposed spins and no net moment, has a gap that is 0.09 eV wider.", "The electrons with a U may settle in several states, and this is the lowest that a search found in this cell."]}, "run_times": {"this_property": ["r²SCAN+U single point with electric field gradients (22 atoms, 240 k-points, spin-polarised): 51 s on 16 vCPUs (Intel Xeon).", "r²SCAN+U single point (22 atoms, 240 k-points, spin-polarised): 73 s on 16 vCPUs (Intel Xeon).", "Together these used 33 vCPU-minutes."]}}